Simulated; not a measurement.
{"title": "Electromigration: the electrons' wind on dissolved Rh as it jumps into a vacancy of Ag", "method": "Plane-wave PAW DFT, at 570 eV with a Fermi–Dirac smearing of 0.1 eV and no spin–orbit coupling, in a cell of 64 sites at the cold lattice. r²SCAN relaxed this named jump's ends, from shaken starts, and its path, by a nudged elastic band of five images, and searched its start and top for lower electronic states. Other routes through the crystal weren't searched here. On a spline through that band, and with no further relaxation, 11 images (half of them by symmetry) gave self-consistent Hamiltonians on 5×5×5 k-points, which the program projected on s, p and d orbitals on 2×2×2. The highest energy is that of a parabola through the top three. The wind is from our own script, and not from that program. It sets each Hamiltonian into the infinite crystal, solves for the scattered waves at the Fermi level (broadened by 0.06 eV) to all orders, fills them as a current would with one relaxation time for all, and sums their work on the atom and its yielding neighbours. Between images it interpolates the Hamiltonians by a cubic, and takes more points of that wherever the force peaks. PBEsol, RPBE and LAK take the same path, scaled to each one's own volume of the crystal, and start from the same spin state. This is a jump in the bulk, whereas atoms in a thin line mostly move along its boundaries and faces. LAK's energies aren't given.", "our tests": "From cells of 64 sites to ones of 108 or 125, r²SCAN's K changed by 1 to 11% for the own atoms of Al, Cu and Mo, by 9 µΩ·cm (over half of a value near zero) for Rh's, and by 40% for Ni in NiAl. From about 100 sites to twice as many, it changed by 7% for that jump and by 4% for one of Al in CuAl2. Twice as many images changed it by 2% or less for Mn in Cu and Nb in Al3Nb, by 3 and 12 µΩ·cm (17% and nearly all, of values near zero) for Ir in IrAl and Rh in RhSi, and by 6 to 48% for Co in Cu, Rh, Ir, W and Co2Si, whose electronic state seems to switch on the way. A band of 11 images changed it by at most 5% in five crooked jumps, and twice the broadening raised Mo's by 11%. On unrelaxed jumps in PBEsol, a rough second route through the program's own linear response gave the force at the top within about 15% in Cu and Al and 35% in Mo. The single relaxation time is untested, and matters most where electrons and holes nearly cancel.", "lab check": "This method missed its lab check. Against 14 firmly measured effective charges times resistivities, nearly all in noble or simple metals, the main method had the wrong sign in 1 (sodium, whose cold cell distorted), and erred by a factor of 1.7 on average, with a wrong sign counted as tenfold. Against 14 less certain ones it had the wrong sign in 4, and the factor was 3.3. In transition metals its sign was wrong in 3 of 4. Most measurements include the direct force, and laboratories differ severalfold. We found none for Ru, Mo, Rh, Ir, W or a compound.", "host": {"formula": "Ag", "structure": "fcc", "space group": "Fm-3m (225)", "a, b and c in r²SCAN, Å": [4.105, 4.105, 4.105]}, "jump": {"sites": "from the Ag site to another", "length, Å": 2.9, "in units of a, b and c": [0.0, 0.5, 0.5]}, "result": {"about": "K is the current's work over the whole jump, divided by the jump's length, the charge e and the current density. It's negative where the atom is pushed along the electrons' flow, towards the anode, and K over the metal's resistivity is the wind's part of this jump's effective charge Z*. The field's direct force isn't in it. An element's measured Z* combines all the jumps that carry it through the crystal, and a solute's also has the flow of vacancies around it.", "the wind's coefficient K, in µΩ·cm, for a current along the jump": {"r²SCAN": -343, "PBEsol": -349, "RPBE": -363, "LAK": -320}, "K with the Fermi level 0.05 eV lower and higher, in r²SCAN": [-363, -325], "direction": "As calculated, with the current along the jump, the wind pushes it along the electrons' flow in each method, and their range is 13% of their mean.", "the size of its mean force at 10 MA/cm², in r²SCAN, eV/µm": 0.34, "the highest energy over the start, with no current, eV": {"r²SCAN": 1.1, "PBEsol": 1.22, "RPBE": 0.99}, "rates": {"about": "The common logarithm of (kT/h) exp(−E/kT), per second, for this jump once the vacancy is there, with the highest energy as E. The prefactor is assumed, so it may be a power of ten or two off. In our tests, larger cells changed such barriers by up to 7%, or by up to about 2.5 powers of ten at 105 °C.", "105 °C": {"r²SCAN": -1.8, "PBEsol": -3.4, "RPBE": -0.3}, "400 °C": {"r²SCAN": 4.9, "PBEsol": 4.0, "RPBE": 5.7}}}, "along the path, in r²SCAN": {"the atom's progress along the jump at each image, Å": [-0.05, 0.13, 0.39, 0.73, 1.1, 1.45, 1.81, 2.17, 2.51, 2.77, 2.95], "energy at each image, eV": [0.0, 0.07, 0.29, 0.66, 0.98, 1.1, 0.98, 0.66, 0.29, 0.07, 0.0], "K in each stretch between images, µΩ·cm": [-177, -228, -297, -387, -464, -463, -388, -297, -228, -177], "its nearest atoms in r²SCAN, Å": {"at the start": ["1 Ag at 2.83", "4 Ag at 2.84", "3 Ag at 2.85", "1 Ag at 2.86", "2 Ag at 2.87"], "at the top": ["4 Ag at 2.67", "4 Ag at 3.04"]}, "the whole defect's resistivity, µΩ·cm per at.%": {"by our script, with Ziman's formula, along the jump": {"at the start": 4.52, "at the middle image": 7.97}, "at the start, as a mean over directions": {"by that formula": 4.44, "by the program's own solver, in r²SCAN": 4.45}}}, "series": ["The electrons' wind on dissolved Rh in conductors for wiring", "The electrons' wind on atoms that jump 2.90 Å into a vacancy of Ag"], "structures, in r²SCAN": {"crystal": {"primitive vectors, Å": [[0.0, 2.0523, 2.0523], [2.0523, 0.0, 2.0523], [2.0523, 2.0523, 0.0]], "atoms, Å": ["Ag 0 0 0"], "supercell, in primitive vectors": [[4, 0, 0], [0, 4, 0], [0, 0, 4]]}, "the jump's two sites, Å": [[0.0, 0.0, 0.0], [0.0, 2.0523, 2.0523]], "the atom and its nearest at the start, from its first site": ["Rh -0.004 -0.034 -0.033", "Ag 0 -2.033 -2.034", "Ag -1.958 2.023 0.042", "Ag -1.958 0.037 2.026", "Ag 1.955 2.022 0.041", "Ag 1.956 0.04 2.025", "Ag 2.034 -2.032 -0.002", "Ag -2.036 -0.003 -2.037", "Ag -2.036 -2.039 0", "Ag 2.034 0.002 -2.038", "Ag 0.001 -2.029 2.027", "Ag -0.003 2.025 -2.028", "Ag -0.001 -4.113 0.001", "Ag -0.001 0.002 -4.114", "Ag -4.087 0.005 0.005", "Ag 4.086 0.009 0.009", "Ag 0 0.022 4.101", "Ag 0.002 4.1 0.024"], "the atom and its nearest at the top, from its first site": ["Rh 0 1.026 1.026", "Ag 2.226 -0.014 2.067", "Ag -2.227 2.066 -0.015", "Ag -2.231 -0.014 2.06", "Ag 2.23 2.066 -0.008", "Ag -0.005 -1.869 1.942", "Ag 0.005 3.921 0.11", "Ag 0.004 1.944 -1.873", "Ag -0.003 0.108 3.925", "Ag 2.043 0.006 -1.987", "Ag -2.043 2.047 4.039", "Ag -2.041 4.043 2.047", "Ag 2.041 -1.991 0.005", "Ag -2.043 0.005 -1.994", "Ag 2.042 2.047 4.046", "Ag -2.045 -1.992 0", "Ag 2.046 4.044 2.052", "Ag 0 4.056 4.056", "Ag 0 -2.003 -2.004"]}, "run_times": ["r²SCAN relaxation of the perfect crystal (1 atoms): 7 s on 8 vCPUs (AMD EPYC).", "r²SCAN relaxations and nudged elastic band in the DFT code (63 atoms): 2,711 s on 16 vCPUs (AMD EPYC).", "r²SCAN single points along a jump, with their models in local orbitals, in the DFT code (63 atoms): 2,062 s on 16 vCPUs (AMD EPYC 9755).", "PBEsol stresses of the perfect crystal, for its volume, in the DFT code (1 atoms): 8 s on 8 vCPUs (AMD EPYC).", "PBEsol single points along a jump, with their models in local orbitals, in the DFT code (63 atoms): 595 s on 16 vCPUs (AMD EPYC 9R45).", "RPBE stresses of the perfect crystal, for its volume, in the DFT code (1 atoms): 8 s on 8 vCPUs (AMD EPYC).", "RPBE single points along a jump, with their models in local orbitals, in the DFT code (63 atoms): 1,728 s on 16 vCPUs (AMD EPYC 9755).", "LAK stresses of the perfect crystal, for its volume, in the DFT code (1 atoms): 7 s on 8 vCPUs (AMD EPYC).", "LAK single points along a jump, with their models in local orbitals, in the DFT code (63 atoms): 1,003 s on 16 vCPUs (AMD EPYC 9R45).", "r²SCAN residual resistivity in the DFT code (63 atoms): 377 s on 16 vCPUs (Intel Xeon Platinum 8488C)."]}